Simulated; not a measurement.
{"formula": "NbVMoRu", "space_group": "F-43m", "property": "plasma frequency and Fermi velocity", "method": {"name": "r²SCAN", "program": "The DFT code and BoltzTraP2 26.3.1", "known_error": "In our tests on 28 metals, its plasma frequencies missed the measured ones by 13% in the median and were mostly too high, most of all in the magnets Fe and FeSn, at 1.7 and 2.6 times the measured."}, "notes": ["BoltzTraP2 interpolated the bands from 1771 irreducible k-points. The sums over the Fermi surface are at 300 K, without spin–orbit coupling. The plasma frequency is Drude's, unscreened. All electrons are taken to have one mean free path λ, which isn't calculated. Correlations that make electrons heavier are left out."], "values": {"plasma_frequency_eV": 3.45, "rms_fermi_velocity_1e5_m_per_s": 4.31, "resistivity_times_mean_free_path_1e-16_ohm_m2": 19.8}, "structure": {"cell": {"a": 6.213}, "sites": [["Nb", "4a", 0, 0, 0], ["V", "4b", 0.5, 0.5, 0.5], ["Mo", "4c", 0.25, 0.25, 0.25], ["Ru", "4d", 0.75, 0.75, 0.75]], "relaxed_in": "r²SCAN", "starting_structure": "a calculated one from the Alexandria database"}, "ground_state": {"method": "r²SCAN", "program": "dft", "energy_above_hull_meV_per_atom": 39, "magnetic_order": "none"}, "notes_on_the_results": {"notes": ["On their own k-mesh, these sums have 0.37 states per eV and atom at the Fermi level."]}, "run_times": {"this_property": ["r²SCAN single point with band energies, 8 runs (4 atoms, 9×9×9 k-mesh): from 6 s (bands at 56 k-points) to 20 s (bands at 752 k-points) on 4 vCPUs (AMD EPYC), summing to 1.8 min.", "r²SCAN single point with band energies (4 atoms, 9×9×9 k-mesh, bands at 1,771 k-points): 12 s on 16 vCPUs (AMD EPYC).", "BoltzTraP2, band interpolation and Boltzmann transport, 5 runs (4 atoms, 5 bands): from 6 s (56 irreducible k-points) to 42 s (1,771 irreducible k-points) on 4 vCPUs (Intel Xeon), summing to 79 s.", "Together these used 16 vCPU-minutes."]}}